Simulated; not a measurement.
{"formula": "SiC", "space_group": "F-43m", "property": "the elastic constants, and the bulk, shear and Young's moduli", "method": {"name": "small strains, starting from the crystal as relaxed in MS2", "program": "VASP 6.6.1", "run_in": "MS2", "as_run": ["VASP strained the relaxed crystal, in MS2."], "in_general": "The cell is strained slightly along each independent direction, its atoms are relaxed, and the elastic constants are read from the stresses, in the ground state's own method and magnetic order. The moduli are Hill's means for a dense polycrystal at 0 K. They say how a perfect crystal gives at first, and nothing of when it yields or breaks. Our DFT code, VASP or ABINIT gives the forces and stresses, and our own scripts fit the constants to them. Outside our DFT code they also relax the atoms, and they correct VASP's stress for its cutoff."}, "notes": ["VASP strained the relaxed crystal, in MS2."], "values": {"bulk_modulus_in_GPa": 229, "shear_modulus_in_GPa": 200, "Young's_modulus_in_GPa": 465}, "structure": {"cell": {"a": 4.352}, "sites": [["Si", "4a", 0, 0, 0], ["C", "4c", 0.25, 0.25, 0.25]], "relaxed_in": "MS2", "starting_structure": "a measured one from the Crystallography Open Database"}, "notes_on_the_results": {"notes": ["Elastic constants in GPa (atoms relaxed under strains of about 1%): C₁₁ = 413, C₁₂ = 138, C₄₄ = 257.", "A polycrystal, by Hill's mean: bulk modulus 229 GPa, shear modulus 200 GPa, Young's modulus 465 GPa, Poisson's ratio 0.16."]}, "run_times": {"this_calculation": ["The learned potential PET-OMat, finite-difference Hessian to precondition DFT's relaxation, 2 runs (2 atoms): 10 s each on 4 vCPUs (AMD EPYC).", "VASP, MS2 relaxation in a fixed cell for the elastic constants, 2 runs (2 atoms, 10×10×10 k-mesh, 3 steps): 34 to 36 s each on 4 vCPUs (Intel Xeon).", "Together these used 6.0 vCPU-minutes."]}}